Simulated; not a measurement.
{"formula": "Ca2AlNbO6", "space_group": "P2_1/c", "property": "large polarons", "method": {"name": "r²SCAN, by Fröhlich's model and Feynman's solution of it, from the band masses, the Born charges and the vibrations at Γ", "program": "dft", "known_error": "In our tests on six simple semiconductors and halides, the electrons' coupling lay within 20% of the value that follows from measurements in five (listed by Devreese, arXiv:cond-mat/0004497) and was half of it in CuCl (whose measured phonon we took from memory), and holes, edges of d or f bands and compounds of Pb, Bi or Po weren't tested."}, "notes": ["Masses are in electron masses, at the polar phonons' energy from each band edge, and α is the Fröhlich coupling. The model leaves out short-range forces, which can trap a carrier whatever its α.", "Here k is in the reciprocal vectors of the cell that is given.", "The remaining notes are on the crystal's structure and ground state.", "In a wide-gap oxide of Ti, V, Nb, Ta, Mo or W, the gap in r²SCAN is typically 0 to 15% below the measured edge of absorption, by our tests."], "values": {"electron_frohlich_coupling": 3.53, "electron_polaron_binding_meV": 310, "electron_polaron_mass_m_e": 5.2, "hole_frohlich_coupling": null, "hole_polaron_binding_meV": null, "hole_polaron_mass_m_e": null, "mean_longitudinal_polar_phonon_meV": 83}, "structure": {"cell": {"a": 5.36, "b": 5.425, "c": 9.296, "beta": 125.08}, "sites": [["Ca", "4e", 0.2414, 0.0368, 0.749], ["Al", "2a", 0, 0, 0], ["Nb", "2d", 0.5, 0, 0.5], ["O", "4e", 0.1698, 0.2171, 0.4626], ["O", "4e", 0.2449, 0.7085, 0.462], ["O", "4e", 0.3171, 0.0164, 0.2449]], "relaxed_in": "r²SCAN", "starting_structure": "a calculated one from the Open Quantum Materials Database"}, "ground_state": {"method": "r²SCAN", "program": "dft", "energy_above_hull_meV_per_atom": 0, "magnetic_order": "none"}, "notes_on_the_results": {"notes": ["ε∞ is 4.24 and ε₀ is 23.5, and 1/ε∞ − 1/ε₀, as a mean over directions, is 0.194. The longitudinal polar modes that screen most lie between 65 and 99 meV.", "Electrons, at Γ: the conductivity mass is 2.3, and α uses ⟨√m⟩² = 2.0. Summed over the polar modes, α is 3.53, and with a mean phonon of 83 meV the length √(ħ/2mω) is 4.8 Å. The polaron is bound by 310 meV, and its mass is 5.2. By direction and band, the masses run from about 1.4 to 5.1 or more, so one mass stands for them only roughly. So heavy a carrier, with so short a length, may really be a small polaron, which this model doesn't describe.", "Holes, at a point near k = (0.4, 0.33, −0.4): the conductivity mass is 4.1, and α uses ⟨√m⟩² = 5.5. Summed over the polar modes, α is 5.84, and with a mean phonon of 83 meV the length √(ħ/2mω) is 2.9 Å. The polaron is bound by 543 meV, and its mass is 36. With the band's anisotropy, the coupling adds to the polaron's mass, to first order, as α = 7.04 would in a round band. By direction and band, the masses run from about 2.5 to 25 or more, so one mass stands for them only roughly. The polaron's binding and mass are unsure, since so strongly coupled a carrier may well trap itself and hop, which a large polaron's model doesn't describe. None of these numbers for the holes counts as a value, since in r²SCAN another valley at a point near k = (0.05, 0, 0.36), or a flat stretch of the band, lies within 0.05 eV of their edge, and the model leaves that out.", "Each band within 0.12 eV of an edge is calculated out to 0.4 Å⁻¹ from it, and interpolated smoothly between the calculated directions. The conductivity mass is from the carriers' mean squared speed in those bands, by Boltzmann's weights. Their kT is set to two fifths of the phonons' energy, so that a parabolic band's current would be carried at that energy.", "For the coupling and the range of masses, a band is taken as a parabola in each direction, which understates α and the polaron's mass where it flattens further out. Where it doesn't reach the phonons' energy, the parabola is fitted where it comes nearest to that, and is rough. In the coupling, a split-off band counts by its Boltzmann factor at 300 K, or is left out if it's over 0.04 eV away and flat in some direction. A polaron's mass is the conductivity mass times the factor that Feynman's whole solution gives for the ellipsoid that best fits its band."]}, "run_times": {"this_property": ["r²SCAN DFPT Γ-point phonons, permittivity and Born charges with their ground state (20 atoms, 36 k-points, 144-point k-mesh for the field's response in a reduced basis): 3.3 min on 16 vCPUs (AMD EPYC).", "r²SCAN single point with band energies, 2 runs (20 atoms, 36 k-points): 7 s (bands at 105 k-points) and 21 s (bands at 393 k-points) on 16 vCPUs (AMD EPYC).", "r²SCAN single point with band energies, 4 runs (20 atoms, 36 k-points): from 11 s (bands at 1 k-point) to 1.7 min (bands at 169 k-points) on 4 vCPUs (Intel Xeon), summing to 2.3 min.", "Together these used 70 vCPU-minutes."]}}